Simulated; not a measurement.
{"formula": "Cs2Mg2Te2Se", "space_group": "C2/m", "property": "band gap", "method": {"name": "HSE06, without phonons or spin–orbit coupling, but for the values that name the coupling", "program": "dft", "known_error": "In our tests on 150 semiconductors to which it gave 1 to 4 eV, HSE06 missed the measured gap by 0.3 eV on average, and was up to about 1 eV too narrow in ionic ones."}, "notes": ["The change that spin–orbit coupling makes to the gap is from HSE06 made self-consistent with it.", "In our tests on 16 gaps under 4 eV, HSE06 with the coupling was 0.2 eV narrower than measured on average, and it can be 1 eV narrower in an ionic crystal."], "values": {"band_gap_eV": 3.26, "gap_type": "direct", "valence_top_at": "Γ", "conduction_bottom_at": "Γ", "least_direct_gap_eV": 3.26, "band_gap_with_spin_orbit_eV": 3.12, "least_direct_gap_with_spin_orbit_eV": 3.12}, "structure": {"cell": {"a": 14.62, "b": 4.616, "c": 9.047, "beta": 121.39}, "sites": [["Cs", "4i", 0.4384, 0, 0.665], ["Mg", "4i", 0.187, 0, 0.0647], ["Te", "4i", 0.1933, 0, 0.7543], ["Se", "2a", 0, 0, 0]], "relaxed_in": "r²SCAN+rVV10", "starting_structure": "a calculated one from the Alexandria database"}, "ground_state": {"method": "r²SCAN+rVV10", "program": "dft", "energy_above_hull_meV_per_atom": 18, "band_gap_eV": 2.87, "band_gap_with_spin_orbit_eV": 2.78, "magnetic_order": "none"}, "run_times": {"this_property": ["HSE06 single point with band energies (7 atoms, 45 k-points, bands at 8 k-points): 20 s on 16 vCPUs (Intel Xeon).", "HSE06 single point (7 atoms, 24 k-points): 11 s on 16 vCPUs (Intel Xeon).", "HSE06+SOC single point (7 atoms, 24 k-points): 57 s on 16 vCPUs (Intel Xeon).", "Together these used 23 vCPU-minutes."]}}